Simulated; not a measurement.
{"formula": "LaYGa2O6", "space_group": "Pmc2_1", "property": "lattice thermal conductivity", "of": {"temperature_K": 300}, "method": {"name": "the phonons' Boltzmann equation with three-phonon, four-phonon and isotope scattering, and wave-like tunnelling between branches, on forces from r²SCAN", "program": "The DFT code, phono3py 4.13 and FourPhonon 1.3, with our own scripts for the force constants", "known_error": "In our test of r²SCAN near 300 K on 44 crystals that are bonded in three dimensions, it lay typically 13% above single crystals' measured values and 50% above polycrystals', and one in ten was off by a factor of 2."}, "notes": ["La and Y are ordered here on sites with like surroundings, over which a real sample may mix them at random. The conductivity is the ordered model's. Scattering by disorder is left out, so the disordered alloy's may be several times lower, above all where it mixes unlike masses.", "The conductivity is a mean over directions, for the perfect lattice as it is at 0 K, whether or not that survives to this temperature.", "The force constants were fitted to the forces in 70 randomly displaced supercells, with Born charges found by perturbation theory with r²SCAN.", "The strongest bonds set the cubic forces' share, which says little of a loosely held atom.", "The carriers' medians are weighted by the heat that each mode carries, and that of the free path needn't be the product of the other two. These medians follow whichever modes still carry the heat, so more scattering can raise them.", "Branches are counted from the lowest at each wavevector.", "The phonons' mesh has 315 wavevectors, and a listed mode's share of the heat is that of all its equivalent wavevectors together. The modes nearest Γ also stand for the longer waves that the mesh misses, so their shares, and those of the lowest frequencies, depend on the mesh.", "Tunnelling between branches is in the conductivity, and is left out of the shares of the heat and of the medians.", "Wavevectors q are in the reciprocal axes of the conventional cell.", "The remaining notes are on the crystal's structure and ground state.", "The gap in r²SCAN is typically 20 to 30% too narrow, by our tests."], "structure": {"cell": {"a": 7.711, "b": 5.383, "c": 5.522}, "sites": [["La", "2a", 0, 0.2398, 0], ["Y", "2b", 0.5, 0.2626, 0.1002], ["Ga", "4c", 0.2577, 0.2471, 0.5421], ["O", "2a", 0, 0.32, 0.5513], ["O", "2b", 0.5, 0.1486, 0.5058], ["O", "4c", 0.2153, 0.0468, 0.243], ["O", "4c", 0.3063, 0.4565, 0.8335]], "relaxed_in": "r²SCAN", "starting_structure": "a calculated one from the Open Quantum Materials Database"}, "values": {"conductivity_W_per_m_K": 4.9, "conductivity_by_axis_W_per_m_K": {"a": 4.8, "b": 5.2, "c": 4.7}, "isotopically_pure_conductivity_W_per_m_K": 4.9, "conductivity_in_100_nm_grains_W_per_m_K": 3.4, "frequency_below_which_heat_is_carried_in_100_nm_grains_cm-1": {"50%": 74, "90%": 269}, "percent_of_heat_by_the_lowest_three_branches_in_100_nm_grains": 68, "lattice_thermal_diffusivity_mm2_per_s": 1.7, "isochoric_heat_capacity_MJ_per_m3_K": 2.88, "heat_carriers": {"median_free_path_nm": 41, "median_speed_km_per_s": 3.3, "median_lifetime_ps": 10, "percent_of_heat_capacity_that_carries_half_the_heat": 0.4}, "frequency_below_which_heat_is_carried_cm-1": {"50%": 63, "90%": 202}, "percent_of_heat_by_frequency_cm-1": {"0 to 50": 34, "50 to 100": 44, "100 to 150": 6, "150 to 200": 5, "200 to 250": 3, "250 to 300": 2, "300 to 350": 1, "over 350": 5}, "percent_of_heat_by_branch": {"1": 20, "2": 30, "3": 29, "4": 1, "5": 1, "6": 1, "7 to 60": 18}, "modes_that_carry_the_most_heat": [{"branch": 3, "at": "q = (0, 1/9, 0)", "equivalent_wavevectors": 2, "frequency_cm-1": 47, "speed_km_per_s": 6.6, "lifetime_ps": 46, "percent_of_heat": 7.8}, {"branch": 2, "at": "q = (1/5, 0, 0)", "equivalent_wavevectors": 2, "frequency_cm-1": 36, "speed_km_per_s": 4.0, "lifetime_ps": 37, "percent_of_heat": 3.2}, {"branch": 3, "at": "q = (0, 1/9, 1/7)", "equivalent_wavevectors": 4, "frequency_cm-1": 70, "speed_km_per_s": 5.9, "lifetime_ps": 11, "percent_of_heat": 3.2}, {"branch": 3, "at": "q = (1/5, 1/9, 0)", "equivalent_wavevectors": 4, "frequency_cm-1": 74, "speed_km_per_s": 6.3, "lifetime_ps": 9.5, "percent_of_heat": 3.1}, {"branch": 3, "at": "q = (0, 0, 1/7)", "equivalent_wavevectors": 2, "frequency_cm-1": 53, "speed_km_per_s": 5.6, "lifetime_ps": 18, "percent_of_heat": 3.1}, {"branch": 3, "at": "q = (1/5, 0, 1/7)", "equivalent_wavevectors": 4, "frequency_cm-1": 81, "speed_km_per_s": 5.8, "lifetime_ps": 10, "percent_of_heat": 3.0}, {"branch": 2, "at": "q = (0, 0, 1/7)", "equivalent_wavevectors": 2, "frequency_cm-1": 36, "speed_km_per_s": 4.0, "lifetime_ps": 34, "percent_of_heat": 3.0}, {"branch": 3, "at": "q = (1/5, 1/9, 1/7)", "equivalent_wavevectors": 8, "frequency_cm-1": 91, "speed_km_per_s": 5.2, "lifetime_ps": 7.1, "percent_of_heat": 2.9}], "heat_capacity_weighted_anharmonic_linewidth_percent_of_frequency": 2.7, "cubic_forces_at_classical_thermal_displacements_percent_of_harmonic": 14, "four_phonon_percent_of_heat_carrying_phonons_scattering": 4, "tunnelling_percent_of_conductivity": 12}, "ground_state": {"method": "r²SCAN", "program": "dft", "energy_above_hull_meV_per_atom": 37, "magnetic_order": "none"}, "notes_on_the_results": {"notes": ["The conductivity would be 4% higher without four-phonon scattering, and unchanged in the relaxation-time approximation.", "Our own correction for the longest sound waves, which phono3py's mesh samples poorly, gives 17% of the conductivity.", "The grains' walls are taken to scatter every phonon. The conductivity in grains includes 0.60 W/(m K) of tunnelling, which was calculated again with the walls' scattering added to the modes' widths.", "Tunnelling isn't calculated again for the mean values without four-phonon scattering and with one isotope of each element, but is held at 0.60 W/(m K).", "By the fitted force constants, the lowest optical mode at Γ is 102 cm⁻¹, moving the atoms mostly along a, with 59% of its kinetic energy on La and 25% on Y; and the lowest mode of the waves that double the cell, at q = (1/2, 0, 0), is 75 cm⁻¹, moving the atoms mostly along b, with 63% of its kinetic energy on La, 22% on Ga and 14% on O. A mode can be low because its atoms are heavy, so these shares needn't show which atom is held most loosely.", "A separate calculation of its harmonic spectrum, by frozen waves, found no imaginary mode at its own wavevectors."]}, "run_times": {"this_property": ["Drawing of randomly displaced supercells: 2 s on 4 vCPUs (Intel Xeon).", "r²SCAN single point, 68 runs: from 6 s (80 atoms, 4 k-points) to 28 s (100 atoms, 2×2×2 k-mesh) on 16 vCPUs, summing to 15 min.", "r²SCAN single point, 6 runs (60 atoms, 6 k-points): 18 to 21 s each on 4 vCPUs (AMD EPYC), summing to 2.0 min.", "r²SCAN DFPT permittivity and Born charges with their ground state (20 atoms, 36 k-points, further k-points of its own for the field's response): 22 s on 16 vCPUs (AMD EPYC).", "phono3py and FourPhonon, phonon Boltzmann transport with three-phonon scattering and randomly sampled four-phonon processes, after a fit of force constants to given forces (20 atoms, 315 three-phonon q-points): 6.0 min on 16 vCPUs (Intel Xeon).", "Together these used 5.7 vCPU-hours."]}}